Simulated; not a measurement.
{"formula": "In2GeTe", "space_group": "I-42d", "property": "spin–orbit splittings at the band edges", "method": {"name": "r²SCAN with spin–orbit coupling", "program": "dft", "known_error": "In our tests on 11 semiconductors with no atom heavier than tellurium, r²SCAN's split-off energies were typically 5% under the measured ones (in Carrier and Wei, arXiv:cond-mat/0403409), while its gaps are usually too narrow, and its spin splittings have had only one test against measurement (Sakano et al., arXiv:1205.3005)."}, "notes": ["The bands, and so the gap, were made self-consistent with spin–orbit coupling, with no atom moved.", "The remaining notes are on the crystal's structure and ground state.", "The ground state's two gaps alone don't show whether spin–orbit coupling has inverted the bands.", "With spin–orbit coupling a gap in r²SCAN+rVV10 is usually too narrow, unless the bands are inverted, so it needn't be nearer the real one than the gap without."], "caution": "Some of these results are doubtful; see the notes after them.", "values": {"r²SCAN_gap_without_the_coupling_eV": 0.26, "r²SCAN_gap_with_the_coupling_eV": 0.1, "valence_top_at": "Γ", "conduction_bottom_at": "Γ", "valence_spin_splitting_meV": 4, "valence_spin_splitting_coefficient_α_eV_Å": 0.95, "conduction_spin_splitting_meV": 3, "conduction_spin_splitting_coefficient_α_eV_Å": 0.95}, "structure": {"cell": {"a": 6.358, "c": 12.748}, "sites": [["In", "8d", 0.206, 0.25, 0.125], ["Ge", "4a", 0, 0, 0], ["Te", "4b", 0, 0, 0.5]], "relaxed_in": "r²SCAN+rVV10", "starting_structure": "a calculated one from the Alexandria database"}, "ground_state": {"method": "r²SCAN+rVV10", "program": "dft", "energy_above_hull_meV_per_atom": 6, "magnetic_order": "none"}, "notes_on_the_results": {"notes": ["In so narrow a gap the coupling may have inverted the bands, which this calculation doesn't check.", "r²SCAN's gap with the coupling, 0.10 eV, is well under HSE06's with spin–orbit coupling, 0.31, which can make the spin splittings many times too large.", "Without the coupling, the valence edge at Γ has three levels within 90 meV. With it, the second pair of levels there lies 71 meV lower than the first, and the third 513 meV lower. The closest fit to one threefold level has a split-off energy of 472 meV. That doesn't count as a value, since the coupling may have carried them past the other edge.", "Without the coupling, the conduction edge isn't a threefold level that lies clear of the other bands, so it gets no split-off energy.", "Spins at the valence edge: the band's two branches lie 3.8 meV apart. Near Γ they part by 2αk, with a linear coefficient α of 0.95 eV Å across [0 0 1] and next to nothing along it. The two branches carry next to no spin. What they have is about 1% of a full spin, and its share on one axis, 50%, doesn't count.", "Spins at the conduction edge: the band's two branches lie 2.7 meV apart. Near Γ they part by 2αk, with a linear coefficient α of 0.95 eV Å across [0 0 1] and next to nothing along it. The spins turn the opposite way to k as k goes round the point, in Dresselhaus's pattern. Their component along any one axis makes up at most 50% of their squared length, with each direction of k weighted by its splitting squared.", "The remaining notes are on the crystal's structure and ground state.", "In r²SCAN+rVV10, a gap as narrow as this crystal's is often half the real one, or less."]}, "run_times": {"this_property": ["r²SCAN single point, 2 runs (8 atoms): 7 s (32 k-points) and 12 s (147 k-points) on 4 vCPUs (AMD EPYC).", "r²SCAN single point with band energies, 4 runs (8 atoms, 5×5×5 k-mesh): from 10 s (bands at 11 k-points) to 27 s (bands at 61 k-points) on 4 vCPUs (AMD EPYC), summing to 66 s.", "r²SCAN+SOC single point with band energies (8 atoms, 75 k-points, with a search for the band edges): 3.0 min on 16 vCPUs (Intel Xeon).", "Together these used 53 vCPU-minutes."]}}